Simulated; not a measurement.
{"formula": "NbVPd2", "space_group": "P4/mmm", "property": "magnetic moments under pressure", "method": {"name": "r²SCAN, from cells of slightly less and more volume with the shape and atoms relaxed, at 0 K", "program": "dft", "known_error": "In our tests of r²SCAN on three strongly magnetic metals, the net moment's fall with pressure was within 12% of the measured one in two of them, but three times too small in YFe₂, and in 29 crystals whose d ln m/d ln V was 1 or more, another meta-GGA found no magnetic order in half, and typically differed by a factor of two in the rest."}, "caution": "The crystal's structure or ground state is in some doubt; see the notes after the results.", "structure": {"cell": {"a": 2.776, "c": 7.931}, "sites": [["Nb", "1a", 0, 0, 0], ["V", "1b", 0, 0, 0.5], ["Pd", "2h", 0.5, 0.5, 0.2616]], "relaxed_in": "r²SCAN", "starting_structure": "a calculated one from the Alexandria database"}, "values": {"log_moment_slope_with_log_volume": 3.04, "hydrostatic_bulk_modulus_GPa": 176}, "ground_state": {"method": "r²SCAN", "program": "dft", "energy_above_hull_meV_per_atom": 83, "magnetic_order": "antiferromagnetic"}, "notes_on_the_results": {"notes": ["With 2% less and more volume (steps of 0.02 in ln V), and the shape and atoms relaxed, in the same magnetic order, the pressure changes by +3.67 and −3.37 GPa, which is a bulk modulus of 176 GPa. Each 1% of volume changes a by 0.38% and c by 0.23%.", "The integral of the spin density's size, which is 0.53 μB per atom, changes by −6.48% when squeezed and by +5.69% when stretched, so d ln m/d ln V is 3.04.", "The remaining notes are on the crystal's structure and ground state.", "Only some starts reach its moments, and DFT often gives such a metal moments that the real one lacks, so this one's may not be real.", "In its magnetic order, a distortion strains the crystal by up to 0.4%, which is averaged out in the structure that is given."]}, "run_times": {"this_property": ["r²SCAN relaxation in a fixed cell, 6 runs (8 atoms, 720 k-points, spin-polarised): from 20 s (1 step) to 91 s (3 steps) on 16 vCPUs (Intel Xeon), summing to 4.5 min."]}}